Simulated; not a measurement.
{"property": "binding energies and charge levels of a defect pair", "host": "wurtzite GaN", "formula": "GaN", "space_group": "P6_3mc", "defect": "F on a site of N next to F on a site of N", "symbol": "F_N–F_N", "method": "The defects' values and the gaps are calculated by DFT, and not measured. The main ones are the hybrid HSE06's, with r²SCAN's beside them where those were obtained. The program is the DFT code, a plane-wave PAW code, at 420 eV, with one mean-value k-point in each supercell. In every functional the cell is held at r²SCAN's lattice, and the host's sites and the distances between them are r²SCAN's. At each charge r²SCAN relaxed many starts in the small cell (sites, bonds made or broken, spins and random moves), and the best of those in the main cell. HSE06 then relaxed the best few at the charges that might be stable, with further starts where a carrier might settle on one atom. Charged cells have Kumagai and Oba's correction (Phys. Rev. B 89, 195205), by our own code, with the static permittivity. Band edges are the perfect crystal's in the same functional, a hybrid's from a coarse mesh plus r²SCAN's change to a fine one, and they aren't shifted to the measured gap. As a check of the size, r²SCAN's lowest structures were relaxed again in the large cell. There is no spin–orbit coupling, dispersion term or vibrational energy. Each run's spin is collinear and fixed. Open shells with no net spin were tried only on dangling bonds in a covalent crystal, or where some moments had turned over by themselves. Holes on separate anions were mostly tried only with parallel spins, so their net spin is undecided.", "known_error": "Against 60 measured levels of pairs, most of them in Si and none a deep one in an oxide, this method's HSE06 missed by 0.09 eV on average and by at most 0.42, so close levels or spins may be in the wrong order, and 14 of the 60 came out metastable or at or beyond a band's edge. Against 18 measured binding energies HSE06 missed by 0.21 eV on average and by at most 0.74, nearly always binding too strongly. Other functionals' values weren't checked against measurements. Levels in wide-gap oxides and nitrides are probably less sure, since they move with the share of exact exchange. The large cell moved about 95% of r²SCAN's levels and bindings by 0.09 eV or less, though it tends to move a layered host's further. Searching 61 defects again, with three times the random moves, found a lower state in HSE06 for 5 of them, by 0.2 to 0.5 eV, and at 7 of 183 stable charges.", "definitions": "The two parts are nearest neighbours of their kinds of site, and an interstitial lies beside its partner or on an atom beside it. A binding energy is the separate parts' energy less the pair's, so it's positive where they attract. At a fixed charge the parts share it in the cheapest way that their counted states allow, which may leave a hole (h⁺) or an electron (e⁻) to the crystal. At a given Fermi level each has its own stable charge, and electrons come and go at that level. A neutral defect is the lowest of its neutral state and its charged ones with their carriers given to the crystal, at the band's edge or self-trapped. Each charge has the lowest sites, shape and spin that were found for it, so a level may join states on unlike sites. Levels are thermodynamic. Stable charges, structures and unlabelled values are HSE06's. A level at or just beyond an edge is of a localised state, and may lie inside the real gap, above all where HSE06's is too narrow. Another functional's values are for the same charges, from its own valence band, and may lie outside its own gap. They're left out where no such state was obtained in it, or its lowest isn't counted. A state isn't counted if a carrier has over 30% of its weight spread on the far half of the atoms, so shallow, hydrogen-like levels are missing, and such a donor or acceptor shows as charged across the gap. Nor is one in which the host breaks down at an extreme charge, by joining its anions with more holes than the parts bring or by further atoms leaving their sites, though most that have a milder charge's shape do count, as do most pairs with v_O at +2. Such states weren't searched in full. A state's energy is its cell's less the perfect cell's, with its electrons exchanged at the valence band's top and no reservoir for its atoms. Its nearest atoms are in Å from its middle. An atom's moment is the spin in its share of the cell, which can be a neighbour's dangling bond's. A small v is a vacancy.", "notes_with_values_in_HSE06_unless_they_name_another_method": [], "band_gap_eV": {"HSE06": 3.2, "r2SCAN": 2.35}, "binding_energies": {"at_fixed_charge": [{"reaction": "F_N(+2) + F_N(+2) → F_N–F_N(+4)", "binding_eV": {"HSE06": -1.74, "r2SCAN": -1.73, "r2SCAN_in_the_large_cell": -1.7}}, {"reaction": "F_N(0) + F_N(+2) → F_N–F_N(+2)", "binding_eV": {"HSE06": 1.01, "r2SCAN": 1.0, "r2SCAN_in_the_large_cell": 0.99}}, {"reaction": "F_N(0) + F_N(0) → F_N–F_N(0)", "binding_eV": {"HSE06": 1.22, "r2SCAN": 1.24, "r2SCAN_in_the_large_cell": 1.22}}], "by_fermi_level_in_HSE06": [{"fermi_level": "the valence band's top", "reaction": "F_N(+2) + F_N(+2) → F_N–F_N(+4)", "binding_eV": {"HSE06": -1.74}}, {"fermi_level": "mid-gap", "reaction": "F_N(+2) + F_N(+2) + 2 e⁻ → F_N–F_N(+2)", "binding_eV": {"HSE06": -1.16}}, {"fermi_level": "the conduction band's bottom", "reaction": "F_N(0) + F_N(0) → F_N–F_N(0)", "binding_eV": {"HSE06": 1.22}}], "between_neutral_defects_in_HSE06": {"binding_eV": {"HSE06": 1.22}, "with_their_carriers_in_the_crystal": []}, "further_apart_in_r2SCAN": {"charge": 4, "about": "Some pairings beyond nearest neighbours, on the nearest pair's kinds of site, each relaxed once at its spin, with no search. A negative energy means that it's bound more strongly.", "pairings": [{"sites_apart_Å": 4.5, "energy_above_the_nearest_pair_eV": {"r2SCAN": -0.56}}, {"sites_apart_Å": 4.5, "energy_above_the_nearest_pair_eV": {"r2SCAN": -0.55}}, {"sites_apart_Å": 4.5, "energy_above_the_nearest_pair_eV": {"r2SCAN": -0.52}}, {"sites_apart_Å": 4.5, "energy_above_the_nearest_pair_eV": {"r2SCAN": -0.49}}]}}, "stable_charges_in_HSE06": [4, 2, 0], "charge_transition_levels": [{"transition": "(+4/+2)", "above_valence_band_eV": {"HSE06": 1.31, "r2SCAN": 0.73, "r2SCAN_in_the_large_cell": 0.75}, "below_conduction_band_in_HSE06_eV": 1.89}, {"transition": "(+2/0)", "above_valence_band_eV": {"HSE06": 2.58, "r2SCAN": 1.97, "r2SCAN_in_the_large_cell": 1.98}, "below_conduction_band_in_HSE06_eV": 0.62}], "levels_of_metastable_charges_between": [{"transition": "(+4/+3)", "above_valence_band_eV": {"HSE06": 1.5, "r2SCAN": 0.89}, "below_conduction_band_in_HSE06_eV": 1.69}, {"transition": "(+3/+2)", "above_valence_band_eV": {"HSE06": 1.11, "r2SCAN": 0.56}, "below_conduction_band_in_HSE06_eV": 2.09}, {"transition": "(+2/+1)", "above_valence_band_eV": {"HSE06": 2.81, "r2SCAN": 2.15}, "below_conduction_band_in_HSE06_eV": 0.39}, {"transition": "(+1/0)", "above_valence_band_eV": {"HSE06": 2.35, "r2SCAN": 1.79}, "below_conduction_band_in_HSE06_eV": 0.85}], "parts_alone": {"F_N": {"stable_charges_in_HSE06": [2, 0], "charge_transition_levels": [{"transition": "(+2/0)", "above_valence_band_eV": {"HSE06": 2.68, "r2SCAN": 2.09, "r2SCAN_in_the_large_cell": 2.09}, "below_conduction_band_in_HSE06_eV": 0.51}], "levels_of_metastable_charges_between": [{"transition": "(+2/+1)", "above_valence_band_eV": {"HSE06": 2.89, "r2SCAN": 2.27, "r2SCAN_in_the_large_cell": 2.28}, "below_conduction_band_in_HSE06_eV": 0.31}, {"transition": "(+1/0)", "above_valence_band_eV": {"HSE06": 2.48, "r2SCAN": 1.91, "r2SCAN_in_the_large_cell": 1.91}, "below_conduction_band_in_HSE06_eV": 0.72}]}}, "states": [{"method": "HSE06", "charge": 4, "stable_for_fermi_levels_eV": [0.0, 1.31], "net_spin_μB": 0, "structure": "One F lies on a 4-fold site of N, with 4 Ga at 2.05 to 2.33 Å. One F lies on a 4-fold site of N, with 4 Ga at 1.98 to 2.49 Å. Those two atoms are 2.88 Å apart.", "energy_eV": {"HSE06": -850.536}, "of_which_Kumagai_Oba_correction_eV": 2.497, "nearest_atoms": ["F 0.73 -0.42 1.17", "F -0.73 0.42 -1.17", "Ga 0.97 -0.56 -0.86", "Ga -1.04 0.60 2.02", "Ga -2.64 -0.59 -0.58", "Ga -0.81 2.59 -0.58", "Ga 0.78 -2.58 2.03", "Ga 2.63 0.62 2.04", "Ga -0.82 0.47 -3.65"]}, {"method": "HSE06", "charge": 3, "stable_for_fermi_levels_eV": null, "net_spin_μB": 1, "structure": "One F lies 0.31 Å from a 4-fold site of N, with 4 Ga at 2.10 to 2.40 Å. One F lies 0.45 Å from a 4-fold site of N, with 4 Ga at 2.10 to 2.45 Å. Those two atoms are 3.87 Å apart. Its largest moments, in μB, are 0.41 on Ga and 0.10 on F.", "energy_eV": {"HSE06": -849.032}, "of_which_Kumagai_Oba_correction_eV": 1.413}, {"method": "HSE06", "charge": 2, "stable_for_fermi_levels_eV": [1.31, 2.58], "net_spin_μB": 0, "structure": "One F lies between the sites, with 3 Ga at 2.04 to 2.11 Å, 1 N at 2.51 Å and 1 F at 2.55 Å. One F lies on a 4-fold site of N, with 3 Ga at 2.05 to 2.16 Å and 1 F at 2.55 Å. A 4-fold site of N is empty, 1.14 Å from the F and 3.43 Å from the F. Those two atoms are 2.55 Å apart. Of the host's other atoms, these have drawn together: Ga–Ga from 3.18 to 2.47 Å.", "energy_eV": {"HSE06": -847.921}, "of_which_Kumagai_Oba_correction_eV": 0.62, "nearest_atoms": ["F -0.52 -0.30 -0.26", "F 1.07 1.66 0.10", "Ga 0.89 -1.15 0.94", "Ga -0.46 -3.21 0.86", "Ga 2.81 2.43 0.86", "Ga -0.55 -1.31 -2.07", "Ga -2.31 -0.28 0.85", "Ga -0.75 2.45 0.86", "Ga 1.04 1.41 -2.05", "N -2.23 1.49 0.16"], "next_state_found": {"method": "HSE06", "higher_by_eV": {"HSE06": 0.13}, "net_spin_μB": 0, "structure": "One F lies 0.79 Å from a 4-fold site of N, with 3 Ga at 1.95 to 2.26 Å. One F lies 0.47 Å from a 4-fold site of N, with 4 Ga at 2.05 to 2.43 Å. Those two atoms are 4.36 Å apart."}}, {"method": "HSE06", "charge": 1, "stable_for_fermi_levels_eV": null, "net_spin_μB": 1, "structure": "One F lies between the sites, with 3 Ga at 1.87 to 2.24 Å and 1 F at 2.22 Å. One F lies 0.69 Å from a 4-fold site of N, with 3 Ga at 1.94 to 2.27 Å and 1 F at 2.22 Å. A 4-fold site of N is empty, 1.83 Å from the F and 3.82 Å from the F. Those two atoms are 2.22 Å apart. Of the host's other atoms, these have drawn together: Ga–Ga from 3.18 to 2.51 Å. Its largest moments, in μB, are 0.22 on Ga, 0.16 on Ga and 0.13 on Ga.", "energy_eV": {"HSE06": -845.114}, "of_which_Kumagai_Oba_correction_eV": 0.158}, {"method": "HSE06", "charge": 0, "stable_for_fermi_levels_eV": [2.58, 3.2], "net_spin_μB": 0, "structure": "One F lies 0.95 Å from a 4-fold site of N, with 3 Ga at 1.92 to 2.37 Å and 1 F at 2.46 Å. One F lies between the sites, with 2 Ga at 1.90 to 2.04 Å and 1 F at 2.46 Å. A 4-fold site of N is empty, 3.73 Å from the F and 1.40 Å from the F. Those two atoms are 2.46 Å apart. Of the host's other atoms, these have drawn together: Ga–Ga from 3.18 to 2.47 Å.", "energy_eV": {"HSE06": -842.767}, "of_which_Kumagai_Oba_correction_eV": 0, "nearest_atoms": ["F 1.26 -1.56 -0.44", "F -0.14 0.30 0.36", "Ga -2.58 2.15 0.56", "Ga -1.20 1.35 -1.73", "Ga -1.04 -1.27 0.95", "Ga 0.51 -1.45 -2.20", "Ga 2.29 -0.44 0.75", "Ga 0.55 2.19 0.72", "Ga 0.30 -3.33 0.82", "N 2.16 1.33 0.05", "N 3.76 -1.47 0.08", "N 2.12 -0.52 -2.62"], "next_state_found": {"method": "HSE06", "higher_by_eV": {"HSE06": 0.14}, "net_spin_μB": 0, "structure": "One F lies between the sites, with 2 Ga at 1.89 Å and 1 F at 2.44 Å. One F lies between the sites, with 2 Ga at 1.91 to 1.94 Å and 1 F at 2.44 Å. A 4-fold site of N is empty, 1.00 Å from the F and 2.01 Å from the F. A 4-fold site of N is empty, 3.62 Å from the F and 1.19 Å from the F. The two empty sites are 3.18 Å apart. Those two atoms are 2.44 Å apart. Of the host's other atoms, these have drawn together: Ga–Ga from 3.18 to 2.45 Å."}}, {"method": "HSE06", "charge": -1, "stable_for_fermi_levels_eV": null, "net_spin_μB": 1, "structure": "One F lies between the sites, with 3 Ga at 1.93 to 2.32 Å, 1 F at 2.37 Å and 1 N at 2.49 Å. One F lies between the sites, with 2 Ga at 1.86 to 2.26 Å and 1 F at 2.37 Å. A 4-fold site of N is empty, 3.88 Å from the F and 1.53 Å from the F. A 4-fold site of N is empty, 1.04 Å from the F and 1.71 Å from the F. The two empty sites are 3.18 Å apart. Those two atoms are 2.37 Å apart. Of the host's other atoms, these have drawn together: Ga–Ga from 3.18 to 2.46 Å. Its largest moments, in μB, are 0.24 on Ga and 0.19 on Ga.", "energy_eV": {"HSE06": -838.822}, "of_which_Kumagai_Oba_correction_eV": 0.148}], "search": {"charges_tried": [-2, -1, 0, 1, 2, 3, 4, 5, 6], "r2SCAN_relaxations_in_the_small_cell": 503, "r2SCAN_relaxations_in_the_main_cell": 53, "HSE06_relaxations": 22}, "host_crystal": {"lattice": "relaxed in r²SCAN", "primitive_cell_Å": ["3.1830 0.0000 0.0000", "-1.5915 2.7566 0.0000", "0.0000 0.0000 5.1833"], "atoms_Å": ["Ga 0.0000 1.8377 0.0001", "Ga 1.5915 0.9189 2.5917", "N 0.0000 1.8377 1.9530", "N 1.5915 0.9189 4.5447"], "static_permittivity_in_r2SCAN_xx_yy_zz": [9.6, 9.6, 10.6], "supercells": {"small": {"atoms": 72, "nearest_image_Å": 9.9}, "main": {"atoms": 156, "nearest_image_Å": 12.6, "matrix": [[3, -1, 1], [-2, -3, 2], [1, -2, -2]], "k_point": [0.23, 0.27, 0.25]}, "large": {"atoms": 312, "nearest_image_Å": 16.4}}}, "run_times": ["search of many r²SCAN relaxations, four at a time, in the small cell, 11 runs (72 atoms): 626 to 1,458 s each on 16 vCPUs (AMD EPYC).", "r²SCAN relaxation, in the main cell, 58 runs: 49 to 346 s each on 8 vCPUs (AMD EPYC, Intel Xeon).", "HSE06 band edges, in the primitive cell (4 atoms): 11 s on 32 vCPUs (AMD EPYC).", "r²SCAN band edges, in the primitive cell, 2 runs (4 atoms): 6 to 9 s each on 32 vCPUs (AMD EPYC).", "HSE06 relaxation, in the main cell, 23 runs: 6 to 14 s each on one H100.", "r²SCAN relaxation, in the large cell: 58 s on 32 vCPUs (AMD EPYC).", "r²SCAN relaxation, in the large cell, 3 runs: 6 to 7 s each on one H100."]}